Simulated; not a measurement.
{"formula": "ZnCr2O4", "space_group": "Fd-3m", "property": "the elastic constants, and the bulk, shear and Young's moduli", "method": {"name": "small strains, starting from the crystal as relaxed in rVV10", "program": "VASP 6.6.1", "run_in": "rVV10", "as_run": ["VASP strained the relaxed crystal, in rVV10."], "in_general": "The cell is strained slightly along each independent direction, its atoms are relaxed, and the elastic constants are read from the stresses, in the ground state's own method and magnetic order. The moduli are Hill's means for a dense polycrystal at 0 K. They say how a perfect crystal gives at first, and nothing of when it yields or breaks. Our DFT code, VASP or ABINIT gives the forces and stresses, and our own scripts fit the constants to them. Outside our DFT code they also relax the atoms, and they correct VASP's stress for its cutoff."}, "notes": ["VASP strained the relaxed crystal, in rVV10."], "values": {"bulk_modulus_in_GPa": 180, "shear_modulus_in_GPa": 64, "Young's_modulus_in_GPa": 171}, "structure": {"origin_choice": 2, "cell": {"a": 8.415}, "sites": [["Zn", "8a", 0.125, 0.125, 0.125], ["Cr", "16d", 0.5, 0.5, 0.5], ["O", "32e", 0.2614, 0.2614, 0.2614]], "relaxed_in": "rVV10", "starting_structure": "a measured one from the Crystallography Open Database"}, "notes_on_the_results": {"notes": ["Elastic constants in GPa (atoms relaxed under strains of about 1%, averaged over magnetic domains): C₁₁ = 250, C₁₂ = 145, C₄₄ = 73.1.", "A polycrystal, by Hill's mean: bulk modulus 180 GPa, shear modulus 63.9 GPa, Young's modulus 171 GPa, Poisson's ratio 0.34."]}, "run_times": {"this_calculation": ["The learned potential PET-OMat, finite-difference Hessian to precondition DFT's relaxation, 5 runs (28 atoms): 10 to 13 s each on 4 vCPUs (AMD EPYC), summing to 57 s.", "VASP, rVV10 relaxation in a fixed cell for the elastic constants, 5 runs (28 atoms, 64 k-points, spin-polarised): from 5.7 min (2 steps) to 26 min (6 steps) on 32 vCPUs, summing to 80 min.", "Together these used 43 vCPU-hours."]}}